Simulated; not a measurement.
{"formula": "Fe2RhAu", "space_group": "P4/mmm", "property": "optical response and colour of a metal", "method": {"name": "r²SCAN", "program": "dft", "known_error": "In our tests on 21 metals, its reflectance near 633 nm missed the measured one by 4 percentage points in the median, but by 19 to 28 in copper, TiN and AuAl₂, and in an earlier test by 38 in VN."}, "notes": ["The spectrum is that of independent particles, without local fields or spin–orbit coupling. The free electrons' damping isn't calculated, but taken as 0.1 eV. The transitions between bands are smeared by 0.1 eV, and their lifetimes, which would smooth peaks and dips, are left out.", "A reflectance is a flat surface's at normal incidence, and the colour is that of its mirror reflection in daylight. They and ε are means over polarisations. The film is free-standing and has that mean ε, and the sunlight is AM1.5G. The sphere is far smaller than the wavelength, and a value for a range is a mean over photon energy. The dip is the lowest clear local minimum from 390 to 750 nm, and its place is only rough.", "r²SCAN puts the filled d bands of Au too high, so any transitions from them begin too low, in a true metal by some tenths of an eV. These are the figures of the magnetic order that is given, and can change much with that order. The plasma energy and colour can be far off if the moments are false.", "The lowest plasmon is taken as the first energy at which ε₁ rises through zero with an ε₂ under 2, or under 5 if that zero is sharp.", "The remaining notes are on the crystal's structure and ground state.", "r²SCAN puts the magnetic metals Cr, Fe and Co too low in energy beside many of their compounds, so one that has been made can seem unstable, most of all where that element is among its competing phases.", "The magnetic orders were compared without spin–orbit coupling, which is strong on Rh, and can change which is lowest.", "r²SCAN can give a metal moments that are too large, or that the real one lacks, and can choose the wrong order."], "values": {"unscreened_plasma_energy_of_free_electrons_eV": 6.01, "least_unscreened_plasma_energy_over_polarisations_eV": 5.9, "polarisation_of_plasmon_and_onset": "none, as they are those of the mean ε", "lowest_plasmon_eV": null, "interband_onset_eV": null, "reflectance_percent": {"450 nm": 56, "550 nm": 61, "633 nm": 67, "650 nm": 67}, "permittivity_at_633_nm": {"ε1": -11, "ε2": 30}, "dip_in_reflectance": {"wavelength_nm": 480, "reflectance_percent": 56}, "interband_ε2": {"0.5 eV": 28, "0.75 eV": 20, "1 eV": 21, "1.25 eV": 22, "1.5 eV": 30, "2 eV": 27, "3 eV": 17, "5 eV": 5.5}, "plasmonic_quality_−ε1/ε2_at_633_nm": 0.36, "colour_CIELAB": {"L*": 83, "a*": 3, "b*": 5, "C*": 6}, "sunlight_absorbed_by_an_opaque_piece_percent": 37, "daylight_through_a_10_nm_film_percent": 20, "width_of_hyperbolic_range_eV": 0.0, "absorption_of_a_small_sphere_in_water_um2_per_um3": {"400 to 700 nm": 13, "700 to 1350 nm": 4.7}, "mean_interband_ε2_from_800_to_2500_nm": 23}, "structure": {"cell": {"a": 3.881, "c": 3.727}, "sites": [["Fe", "2e", 0, 0.5, 0.5], ["Rh", "1a", 0, 0, 0], ["Au", "1c", 0.5, 0.5, 0]], "relaxed_in": "r²SCAN", "starting_structure": "a calculated one from the Alexandria database"}, "ground_state": {"method": "r²SCAN", "program": "dft", "energy_above_hull_meV_per_atom": 97, "magnetic_order": "ferromagnetic"}, "notes_on_the_results": {"notes": ["The free electrons' plasma energy is 6.01 eV (5.9 across c and 6.2 along c). The mean ε₁ first rises through zero at 1.22 eV, but with an ε₂ of 24 that is too damped to count as a plasmon. The mean ε has no plasmon up to 24 eV.", "Up to 8 eV, the mean ε₂ of the transitions between bands has a local peak of 37 at 1.7 eV. It is already over 1 at 0.3 eV, the lowest energy that is looked at, so no onset is given.", "At 633 nm, depending on the polarisation, it reflects 68% across c and 65% along c, a contrast of 3 points.", "The absorption of a small sphere of it in water has no strong, clear peak between 0.5 and 5 eV, but rises to 96 μm² per μm³ by 5 eV. The sphere's plasmon needs ε₁ near −3.5 and a small ε₂.", "From 6.01 eV to 6.76 eV, ε₁ is negative for one polarisation and positive for another, and that is the widest of several such stretches. But to count as hyperbolic it has to be larger in size than ε₂ in both, and no such range is 0.05 eV wide. Within that stretch it comes nearest at 6.41 eV, where ε is −0.55 + 4.7i across c and 0.57 + 4.9i along c."]}, "run_times": {"this_property": ["r²SCAN single point with independent-particle optics (4 atoms, 3,718 k-points, 1,859-point k-mesh for the optics, 74 bands, k·p interpolation between the k-points, spin-polarised): 2.1 min on 4 vCPUs (Intel Xeon)."]}}